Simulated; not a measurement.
{"material": "amorphous Si₅₇Ca₄₃ oxide", "family": "silicate glasses and oxynitrides", "design": {"base": "Si", "second": "Ca", "second_percent": 43, "third": null, "third_percent": 0, "fourth": null, "fourth_percent": 0, "nitrogen": 0}, "nominal_atomic_percent": {"Ca": 16.73, "O": 61.09, "Si": 22.18}, "method": "One cell of this glass, which learned potentials quenched from the melt and DFT then relaxed. One cell's values scatter about the glass's. Springs kept the hot anions from pairing. So fast a quench leaves more disorder than a real glass has, and the composition may really crystallise or unmix. VASP then calculated the cells in r²SCAN+rVV10 at one k-point, without spin. A cell counts as relaxed if no force is over 0.15 eV/Å. A learned potential proposes how the ions follow a strain or a field, and directions in which it slides are pinned. That can leave one cell's modulus a fifth too high. The moduli are Voigt's averages, an upper bound. Neighbours are counted within 1.32 times the cation's usual distance to its three nearest anions, and their means are over the cations. The mean bond length averages each kind of bond's median. The formation energy is from the elements' crystals and molecules, whose runs had their own cutoff and k-meshes, with no correction. The electrons' responses are plain r²SCAN's. The spectrum is of independent electrons on a finer mesh, with the empty bands raised by HSE06's shift. Tauc's line is fitted where α is 30,000 to 200,000 per cm, and no gap is given where it ends well below the cells' lowest transitions. The index is at 633 nm, from ε∞ in a finite field, with that spectrum's dispersion.", "check_against_measurements": {"summary": "Against measurements on dense films and bulk glasses of oxides and oxynitrides, this method's mean error, and its root-mean-square error in a change, were: density 1% low and 5% (45 cases); Young's modulus 18% low and 21% (29 cases); index 1% high and 3% (34 cases); dielectric constant κ 3% low and 37% (76 cases); Tauc gap 13% low and 23% (31 cases, and 1 with no value). Over amorphous materials of all sorts, they were 1% high and 2% for 50 bond lengths, and 1% high and 13% for 53 coordination numbers. No formation energy or thermal conductivity was compared.", "properties": {"density": {"bar": "met", "least_change_taken_as_resolved": "12%"}, "Young's modulus": {"bar": "missed, with an error in a change of 21% (23% among films), against a bar of 11% and 64% for predicting no change", "least_change_taken_as_resolved": "26%"}, "refractive index": {"bar": "missed, with an error in a change of 4.1% among films, against a bar of 3.5% and 19% for predicting no change", "least_change_taken_as_resolved": "7%"}, "dielectric constant κ": {"bar": "missed, with an error in a change of 37% (45% among films), against a bar of 15% and 90% for predicting no change", "least_change_taken_as_resolved": "57%"}, "Tauc gap": {"bar": "missed, with an error in a change of 23%, against a bar of 9% and 39% for predicting no change", "least_change_taken_as_resolved": "26%"}, "mean bond length": {"bar": "missed, with an error in a change of 2.7% among films, against a bar of 2% and 22% for predicting no change", "least_change_taken_as_resolved": "4%"}, "mean coordination number": {"bar": "missed, with an error in a change of 13% (15% among films), against a bar of 10% and 69% for predicting no change", "least_change_taken_as_resolved": "17%"}}}, "atoms_in_the_cell": {"Ca": 16, "O": 60, "Si": 22}, "density_g_per_cm3": 2.792, "youngs_modulus_gpa": 69.736, "mean_coordination": 5.053, "mean_bond_length_angstrom": 2.041, "formation_energy_ev_per_atom": -3.192, "bulk_modulus_gpa": 61.47, "shear_modulus_gpa": 26.598, "failures": [], "structure_from_the_learned_potential": {"cubic_cell_side_angstrom": 11.006, "positions_angstrom": {"Ca": [[0.276, 6.524, 7.422], [2.935, 0.039, 3.826], [3.213, 4.081, 9.494], [5.939, 6.572, 10.939], [5.227, 0.289, 6.367], [9.5, 1.563, 10.622], [2.255, 0.355, 0.221], [8.067, 8.583, 1.519], [8.69, 2.173, 7.317], [6.939, 2.907, 4.203], [4.246, 5.155, 3.281], [5.506, 11.003, 1.19], [2.728, 8.489, 6.863], [1.284, 4.469, 1.162], [8.956, 5.49, 10.784], [0.031, 9.227, 4.69]], "O": [[1.769, 2.416, 10.123], [2.465, 5.917, 7.596], [0.015, 5.169, 4.925], [1.225, 0.328, 8.589], [7.53, 0.162, 6.664], [0.013, 0.478, 0.831], [5.163, 3.178, 2.862], [0.651, 8.738, 7.976], [1.591, 8.149, 0.722], [4.25, 9.842, 7.839], [3.922, 7.117, 1.055], [7.025, 6.788, 8.332], [8.519, 6.423, 6.243], [6.026, 2.568, 6.33], [2.021, 5.553, 3.205], [10.055, 10.764, 7.134], [10.899, 3.29, 3.078], [9.459, 10.768, 3.067], [2.216, 5.85, 10.474], [6.81, 0.568, 3.413], [3.417, 8.133, 9.697], [9.961, 3.596, 0.679], [4.84, 7.498, 3.377], [3.688, 9.667, 2.21], [1.42, 10.299, 6.086], [6.808, 4.528, 10.522], [8.091, 7.69, 10.467], [9.476, 5.638, 8.522], [5.914, 8.716, 1.295], [1.006, 2.704, 5.298], [2.147, 2.734, 7.62], [5.946, 8.759, 9.516], [10.319, 8.991, 1.427], [8.548, 2.157, 2.367], [7.895, 10.966, 1.029], [4.09, 6.754, 5.671], [10.55, 2.327, 8.606], [3.41, 1.536, 5.518], [3.575, 1.377, 1.762], [8.307, 9.143, 8.223], [7.669, 2.145, 9.567], [10.702, 6.296, 0.896], [1.254, 7.314, 5.4], [9.351, 3.049, 5.303], [5.607, 2.279, 0.372], [6.428, 8.001, 5.514], [4.209, 9.388, 5.152], [0.26, 7.424, 3.149], [8.737, 4.642, 2.913], [0.985, 10.345, 3.023], [7.311, 6.318, 1.607], [3.151, 4.216, 5.601], [5.35, 3.072, 8.892], [6.492, 5.261, 4.062], [8.292, 7.223, 3.757], [7.409, 4.314, 7.526], [4.876, 4.94, 7.367], [8.851, 8.951, 5.67], [3.581, 3.979, 0.917], [4.198, 10.587, 10.409]], "Si": [[8.111, 0.568, 2.504], [0.98, 6.3, 4.16], [3.575, 5.474, 6.563], [4.443, 9.432, 9.359], [7.971, 7.608, 5.298], [0.243, 7.639, 1.506], [1.097, 1.987, 8.713], [6.46, 3.003, 10.16], [10.753, 10.497, 2.037], [10.747, 3.544, 4.722], [5.892, 3.675, 7.45], [4.533, 8.362, 2.001], [2.473, 2.719, 5.983], [0.608, 10.271, 7.483], [8.602, 10.049, 6.919], [8.129, 5.764, 7.693], [4.429, 2.735, 1.51], [2.71, 7.285, 10.914], [7.405, 8.184, 9.124], [4.914, 7.986, 4.926], [9.533, 3.428, 2.202], [7.611, 5.815, 3.081]]}}, "structure_relaxed_by_dft": {"cubic_cell_side_angstrom": 10.969, "positions_angstrom": {"Ca": [[0.308, 6.506, 7.488], [2.928, 0.046, 3.812], [3.221, 4.101, 9.435], [5.886, 6.498, 10.898], [5.22, 0.287, 6.315], [9.484, 1.535, 10.564], [2.246, 0.374, 0.235], [8.021, 8.529, 1.514], [8.672, 2.141, 7.275], [6.927, 2.896, 4.198], [4.245, 5.15, 3.287], [5.492, 0.004, 1.174], [2.73, 8.472, 6.848], [1.293, 4.428, 1.127], [8.92, 5.457, 10.751], [0.048, 9.192, 4.714]], "O": [[1.76, 2.462, 10.112], [2.489, 5.903, 7.6], [0.006, 5.132, 4.901], [1.225, 0.345, 8.612], [7.503, 0.161, 6.637], [0.013, 0.494, 0.857], [5.177, 3.205, 2.843], [0.65, 8.71, 7.994], [1.556, 8.143, 0.703], [4.249, 9.829, 7.792], [3.88, 7.106, 1.024], [6.975, 6.738, 8.297], [8.48, 6.394, 6.211], [6.009, 2.536, 6.29], [2.02, 5.528, 3.186], [10.015, 10.733, 7.163], [10.864, 3.247, 3.056], [9.422, 10.751, 3.096], [2.167, 5.844, 10.406], [6.75, 0.539, 3.409], [3.368, 8.138, 9.636], [9.92, 3.553, 0.653], [4.821, 7.482, 3.344], [3.657, 9.656, 2.171], [1.419, 10.278, 6.106], [6.804, 4.494, 10.45], [8.052, 7.638, 10.436], [9.444, 5.627, 8.503], [5.883, 8.698, 1.261], [0.997, 2.674, 5.291], [2.164, 2.732, 7.601], [5.903, 8.714, 9.489], [10.26, 8.968, 1.443], [8.484, 2.15, 2.369], [7.874, 10.908, 1.032], [4.09, 6.738, 5.646], [10.523, 2.351, 8.557], [3.412, 1.531, 5.488], [3.561, 1.415, 1.755], [8.26, 9.085, 8.189], [7.654, 2.09, 9.511], [10.658, 6.266, 0.901], [1.255, 7.27, 5.412], [9.299, 3.018, 5.267], [5.624, 2.256, 0.381], [6.413, 8.012, 5.475], [4.172, 9.367, 5.115], [0.264, 7.401, 3.154], [8.724, 4.637, 2.879], [0.981, 10.296, 3.039], [7.225, 6.274, 1.612], [3.133, 4.21, 5.574], [5.334, 3.028, 8.852], [6.492, 5.253, 4.103], [8.281, 7.206, 3.724], [7.402, 4.271, 7.492], [4.874, 4.907, 7.332], [8.841, 8.925, 5.65], [3.632, 4.014, 0.865], [4.177, 10.581, 10.365]], "Si": [[8.067, 0.554, 2.512], [0.977, 6.267, 4.158], [3.575, 5.46, 6.538], [4.421, 9.42, 9.317], [7.952, 7.589, 5.266], [0.228, 7.618, 1.513], [1.107, 2.01, 8.699], [6.454, 2.962, 10.111], [10.707, 10.467, 2.059], [10.706, 3.512, 4.7], [5.882, 3.638, 7.415], [4.501, 8.344, 1.968], [2.469, 2.71, 5.959], [0.61, 10.247, 7.506], [8.573, 10.008, 6.902], [8.1, 5.732, 7.659], [4.444, 2.754, 1.491], [2.669, 7.279, 10.849], [7.356, 8.133, 9.096], [4.898, 7.973, 4.892], [9.496, 3.398, 2.182], [7.585, 5.791, 3.08]]}}, "run_times": ["melt and quench on the learned potential PET-MAD-S 1.6 (with VASP's single points, to correct its pressure), 6 runs (98 to 100 atoms): 4,605 to 5,032 s each on 4 vCPUs (AMD EPYC).", "r²SCAN+rVV10 relaxation in VASP, 6 runs (98 to 100 atoms): 314 to 1,142 s each on 16 vCPUs (AMD EPYC, Intel Xeon).", "r²SCAN response to a field in VASP, 4 runs (98 to 100 atoms): 1,218 to 1,735 s each on 16 vCPUs (AMD EPYC).", "r²SCAN response to a field in VASP (again, by damped steps, as the Born charges had missed their sum rule) (100 atoms): 3,008 s on 16 vCPUs (AMD EPYC).", "r²SCAN+rVV10 force constants in VASP, 4 runs (98 to 100 atoms): 497 to 695 s each on 16 vCPUs (AMD EPYC).", "r²SCAN+rVV10 elastic constants in VASP, 6 runs (98 to 100 atoms): 718 to 1,136 s each on 16 vCPUs (AMD EPYC, Intel Xeon).", "HSE06 levels in VASP, 4 runs (98 to 100 atoms): 160 to 271 s each on 16 vCPUs (AMD EPYC, Intel Xeon).", "r²SCAN optical spectrum in VASP, 4 runs (98 to 100 atoms): 500 to 655 s each on 16 vCPUs (AMD EPYC)."]}